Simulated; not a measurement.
{"formula": "ZnMn3Nb2O9", "space_group": "P3c1", "property": "band gap and magnetic moments under pressure", "method": {"name": "r²SCAN+U (U = 1.7 eV on Mn), from cells of slightly less and more volume with the shape and atoms relaxed, at 0 K", "program": "dft", "known_error": "In our tests of r²SCAN on nine mostly stiff crystals without moments, the gap's dE/d ln V was on average 1.0 eV from the measured one and its dE/dP 7 meV per GPa, though a soft crystal's error per GPa can be many times that, and those tests say nothing of a magnet's slopes."}, "notes": ["The remaining notes are on the crystal's structure and ground state.", "In our tests on oxides of divalent Mn or Ni, the gap in r²SCAN with a U was mostly too narrow, by up to 1.8 eV.", "r²SCAN+U can choose the wrong magnetic order, or give one to a crystal that really has none."], "values": {"gap_slope_with_pressure_meV_per_GPa": -22.0, "gap_slope_with_log_volume_eV": 3.31, "least_direct_gap_slope_with_log_volume_eV": 3.31, "log_moment_slope_with_log_volume": 0.11, "hydrostatic_bulk_modulus_GPa": 151}, "structure": {"cell": {"a": 5.281, "c": 14.339}, "sites": [["Zn", "2a", 0, 0, 0], ["Mn", "2a", 0, 0, 0.2178], ["Mn", "2b", "1/3", "2/3", 0.1849], ["Mn", "2b", "1/3", "2/3", 0.4019], ["Nb", "2c", "2/3", "1/3", 0.0611], ["Nb", "2c", "2/3", "1/3", 0.3452], ["O", "6d", 0.0035, 0.3605, 0.289], ["O", "6d", 0.329, 0.0225, 0.6167], ["O", "6d", 0.3786, 0.0575, 0.9533]], "relaxed_in": "r²SCAN+U (U = 1.7 eV on Mn)", "starting_structure": "a calculated one from the Materials Project"}, "ground_state": {"method": "r²SCAN+U", "program": "dft", "energy_above_hull_meV_per_atom": 11, "band_gap_eV": 2.26, "magnetic_order": "ferrimagnetic"}, "notes_on_the_results": {"notes": ["With 2% less and more volume (steps of 0.02 in ln V), and the shape and atoms relaxed, in the same magnetic order, the pressure changes by +3.20 and −2.83 GPa, which is a bulk modulus of 151 GPa. Each 1% of volume changes a by 0.29% and c by 0.41%.", "The r²SCAN+U gap changes by −71 meV when squeezed and by +62 meV when stretched, so dE/d ln V is 3.31 eV and dE/dP is −22.0 meV per GPa.", "The gap stays direct, so the least direct gap has nearly the same slope.", "The integral of the spin density's size, which is 0.97 μB per atom, changes by −0.22% when squeezed and by +0.21% when stretched, so d ln m/d ln V is 0.11. The net moment doesn't change."]}, "run_times": {"this_property": ["r²SCAN+U relaxation in a fixed cell, 5 runs (30 atoms, 144 k-points, spin-polarised): from 25 s (2 steps) to 96 s (6 steps) on 16 vCPUs, summing to 5.2 min.", "r²SCAN+U single point with band energies, 3 runs (30 atoms, 144 k-points, bands at 15 k-points, spin-polarised): 18 to 57 s each on 16 vCPUs, summing to 94 s.", "Together these used 1.8 vCPU-hours."]}}